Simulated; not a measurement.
{"formula": "Ti2NbV2B6", "space_group": "Cmmm", "property": "plasma frequency and Fermi velocity", "method": {"name": "r²SCAN", "program": "The DFT code and BoltzTraP2 26.3.1", "known_error": "In our tests on 28 metals, its plasma frequencies missed the measured ones by 13% in the median and were mostly too high, most of all in the magnets Fe and FeSn, at 1.7 and 2.6 times the measured."}, "notes": ["BoltzTraP2 interpolated the bands from 2397 irreducible k-points. The sums over the Fermi surface are at 300 K, without spin–orbit coupling. The plasma frequency is Drude's, unscreened. All electrons are taken to have one mean free path λ, which isn't calculated. Correlations that make electrons heavier are left out."], "values": {"plasma_frequency_eV": 3.3, "rms_fermi_velocity_1e5_m_per_s": 4.1, "resistivity_times_mean_free_path_1e-16_ohm_m2": 19.6, "lowest_plasma_frequency_eV": 2.82, "highest_plasma_frequency_eV": 3.88, "resistivity_times_mean_free_path_along_best_axis_1e-16_ohm_m2": 14.9, "resistivity_times_mean_free_path_along_worst_axis_1e-16_ohm_m2": 26.7}, "structure": {"cell": {"a": 3.032, "b": 21.834, "c": 3.186}, "sites": [["Ti", "4i", 0, 0.3812, 0], ["Nb", "2a", 0, 0, 0], ["V", "4j", 0, 0.1971, 0.5], ["B", "4i", 0, 0.2724, 0], ["B", "4j", 0, 0.0856, 0.5], ["B", "4j", 0, 0.4577, 0.5]], "relaxed_in": "r²SCAN", "starting_structure": "a calculated one from the Open Quantum Materials Database"}, "ground_state": {"method": "r²SCAN", "program": "dft", "energy_above_hull_meV_per_atom": 50, "magnetic_order": "none"}, "notes_on_the_results": {"notes": ["The plasma frequency is 3.88 eV along a, 3.13 along c and 2.82 along b, with a root mean square of 3.30. On their own k-mesh, these sums have 0.24 states per eV and atom at the Fermi level.", "The resistivity times λ is 14.9 × 10⁻¹⁶ Ω m² along a, 20.7 along c and 26.7 along b, with a harmonic mean of 19.6."]}, "run_times": {"this_property": ["r²SCAN single point with band energies, 8 runs (11 atoms, 540 k-points): from 8 s (bands at 144 k-points) to 17 s (bands at 1,199 k-points) on 16 vCPUs (AMD EPYC), summing to 95 s.", "BoltzTraP2, band interpolation and Boltzmann transport, 4 runs (11 atoms, 6 bands): from 3 s (144 irreducible k-points) to 29 s (2,397 irreducible k-points) on 4 vCPUs (AMD EPYC), summing to 40 s.", "Together these used 28 vCPU-minutes."]}}